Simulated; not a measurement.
{"formula": "Zr3NbPd12", "space_group": "P4/mmm", "property": "relaxed structure and formation energy", "method": {"name": "r²SCAN", "program": "dft", "known_error": "On alloys and other crystals with few anions or none in our tests, it missed measured formation enthalpies by 0.05 eV per atom and volumes by 1.5% on average. Its competing phases and elements may have used any of our builds. Put on one zero, their energies agreed within 0.13 meV per atom in nine of ten, but about one magnetic run in fifty ended in another state."}, "notes": ["A learned potential took the relaxation's first steps, and DFT finished it. No distortion of lower symmetry was looked for, except any that an order of spins or orbitals brings, so the crystal may be unstable against one.", "The hull is built from a list of measured and predicted phases of these elements, in the same method. Most of those were relaxed by a learned potential and then loosely by DFT, which in a few left the potential's cell as it was.", "In our tests the cohesive energies of 22 transition metals missed by 0.4 eV per atom on average, and a compound carries its elements' errors in proportion.", "The states at the Fermi level are averaged over about 0.1 eV.", "A label such as Zr1 counts that element's sites, in the structure's order.", "The formation energy is relative to ω-Zr (lower in r²SCAN than its usual form), bcc Nb and fcc Pd (ferromagnetic in r²SCAN, unlike the real metal; the moments lower that metal by about 10 meV per Pd atom).", "Our list of phases has no other structure of this formula, so none was compared.", "r²SCAN can give a metal moments that are too large, or that the real one lacks, and can choose the wrong order."], "caution": "Some of these results are doubtful; see the notes after them.", "values": {"formation_energy_eV_per_atom": -0.684, "energy_above_hull_meV_per_atom": 62, "cohesive_energy_eV_per_atom": 5.23, "band_gap_eV": 0.0, "states_at_fermi_level_per_eV_per_atom": 0.39, "unenhanced_sommerfeld_coefficient_mJ_per_K2_per_mol_of_atoms": 0.92, "density_g_per_cm3": 10.76, "volume_Å3_per_atom": 15.85, "magnetic_order": "ferromagnetic", "kind_of_order_is_decided_in_this_method": false, "net_moment_μB_per_formula_unit": 1.29, "dimensions_of_bonding": 3, "is_polar": false, "nearest_neighbours_Å": {"Nb–Pd": 2.8, "Pd–Pd": 2.8, "Zr–Pd": 2.81}, "neighbours": {"Zr1 and Zr2": "12 Pd at 2.81 to 2.84 Å [cuboctahedron]", "Nb": "12 Pd (8 at 2.80 and 4 at 2.82 Å) [cuboctahedron]", "Pd1, Pd3 and Pd4": "4 Zr at 2.82 to 2.84 Å and 8 Pd at 2.82 Å [cuboctahedron]", "Pd2": "8 Pd at 2.80 Å and 4 Nb at 2.82 Å [cuboctahedron]", "Pd5": "2 Nb at 2.80 Å, 8 Pd (2 at 2.80 and 6 at 2.82 Å) and 2 Zr at 2.81 Å [cuboctahedron]"}, "shortest_distances_of_other_pairs_Å": {"Zr–Nb": 3.96, "Zr–Zr": 3.99, "Nb–Nb": 3.99}, "lowest_mixture_of_other_formulas": [{"formula": "ZrPd3", "space_group": "P6_3/mmc", "share_of_atoms": 0.75, "formation_energy_eV_per_atom": -0.847, "structure_is_from": "the Materials Project"}, {"formula": "NbPd3", "space_group": "Pmmn", "share_of_atoms": 0.25, "formation_energy_eV_per_atom": -0.442, "structure_is_from": "the Materials Project"}], "energy_above_that_mixture_meV_per_atom": 62}, "structure": {"cell": {"a": 3.987, "c": 15.949}, "sites": [["Zr", "1a", 0, 0, 0], ["Zr", "2g", 0, 0, 0.2518], ["Nb", "1b", 0, 0, 0.5], ["Pd", "1c", 0.5, 0.5, 0], ["Pd", "1d", 0.5, 0.5, 0.5], ["Pd", "2h", 0.5, 0.5, 0.2509], ["Pd", "4i", 0, 0.5, 0.1254], ["Pd", "4i", 0, 0.5, 0.3763]], "relaxed_in": "r²SCAN", "before_relaxation": {"source": "a calculated one from the Alexandria database", "space_group": "P4/mmm", "cell": {"a": 4.022, "c": 16.103}, "sites": [["Zr", "1a", 0, 0, 0], ["Zr", "2g", 0, 0, 0.2519], ["Nb", "1b", 0, 0, 0.5], ["Pd", "1c", 0.5, 0.5, 0], ["Pd", "1d", 0.5, 0.5, 0.5], ["Pd", "2h", 0.5, 0.5, 0.2511], ["Pd", "4i", 0, 0.5, 0.1255], ["Pd", "4i", 0, 0.5, 0.3769]]}}, "notes_on_the_results": {"notes": ["The magnetic order is undecided, since the lowest states are too close to rank with confidence."]}, "run_times": {"relaxation_and_ground_state": ["The learned potential PET-MAD, first guess at the structure, which DFT may not use (16 atoms): 14 s on 4 vCPUs (AMD EPYC).", "r²SCAN single point, 2 runs (16 atoms): 17 s (243 k-points, light settings) and 27 s (32 k-points, spin-polarised) on 4 vCPUs (Intel Xeon).", "r²SCAN single point, 13 runs (spin-polarised): from 13 s (16 atoms, 196 k-points, light settings) to 4.7 min (64 atoms, 108 k-points, light settings) on 16 vCPUs (Intel Xeon), summing to 13 min.", "r²SCAN relaxation (16 atoms, 196 k-points, spin-polarised, 5 steps): 39 s on 16 vCPUs (Intel Xeon).", "r²SCAN single point with band energies (16 atoms, 864 k-points, bands at 111 k-points, spin-polarised): 1.9 min on 16 vCPUs (Intel Xeon).", "Together these used 4.3 vCPU-hours."]}}